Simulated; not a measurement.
{"formula": "Ca3Pt2As4", "space_group": "C2/m", "property": "relaxed structure and formation energy", "method": {"name": "r²SCAN", "program": "our DFT code", "known_error": "On compounds other than oxides and halides in our tests, it missed measured formation enthalpies by 0.06 eV per atom and volumes by 1.6% on average. Its competing phases and elements may have used any of our builds. Put on one zero, their energies agreed within 0.13 meV per atom in nine of ten, but about one magnetic run in fifty ended in another state."}, "notes": ["A learned potential took the relaxation's first steps, and DFT finished it. No distortion of lower symmetry was looked for, except any that an order of spins or orbitals brings, so the crystal may be unstable against one.", "The values with spin–orbit coupling rest on a further run, with no atom moved. All the others leave it out. In our tests on six compounds, our DFT code and VASP differed by 0.01 eV per atom on average in the coupling's effect on the formation energy.", "The hull is built from a list of measured and predicted phases of these elements, in the same method. Most of those were relaxed by a learned potential and then loosely by DFT, which in a few left the potential's cell as it was.", "In our tests the cohesive energies of 22 transition metals missed by 0.4 eV per atom on average, and a compound carries its elements' errors in proportion.", "The states at the Fermi level are averaged over about 0.1 eV.", "A label such as Ca1 counts that element's sites, in the structure's order.", "The formation energy is relative to fcc Ca, fcc Pt and black As (not its usual form).", "Our list of phases has no other structure of this formula, so none was compared."], "values": {"formation_energy_eV_per_atom": -1.036, "energy_above_hull_meV_per_atom": 68, "cohesive_energy_eV_per_atom": 4.27, "band_gap_eV": 0.0, "states_at_fermi_level_per_eV_per_atom": 0.34, "unenhanced_sommerfeld_coefficient_mJ_per_K2_per_mol_of_atoms": 0.79, "density_g_per_cm3": 6.89, "volume_Å3_per_atom": 21.71, "magnetic_order": "none", "formation_energy_with_spin_orbit_eV_per_atom": -1.022, "band_gap_with_spin_orbit_eV": 0.0, "states_at_fermi_level_with_spin_orbit_per_eV_per_atom": 0.33, "dimensions_of_bonding": 3, "is_polar": false, "nearest_neighbours_Å": {"Pt–As": 2.41, "Ca–Pt": 3.07, "Ca–As": 3.11}, "neighbours": {"Ca1": "8 As (2 at 3.11, 2 at 3.12 and 4 at 3.33 Å) and 4 Pt at 3.25 Å", "Ca2": "4 Pt (1 at 3.07, 1 at 3.10 and 2 at 3.33 Å) and 8 As at 3.13 to 3.27 Å", "Pt": "3 As (1 at 2.41 and 2 at 2.43 Å) and 6 Ca at 3.07 to 3.33 Å [PtAs₃ trigonal plane]", "As1": "2 Pt at 2.43 Å, 1 As at 2.50 Å and 6 Ca at 3.12 to 3.27 Å", "As2": "1 Pt at 2.41 Å, 2 As at 2.54 Å and 6 Ca at 3.11 to 3.33 Å"}, "lowest_mixture_of_other_formulas": [{"formula": "CaPtAs", "space_group": "I4_1md", "share_of_atoms": 0.5, "formation_energy_eV_per_atom": -1.153, "structure_is_from": "Alexandria"}, {"formula": "CaAs", "space_group": "P-62m", "share_of_atoms": 0.333, "formation_energy_eV_per_atom": -1.288, "structure_is_from": "the Materials Project"}, {"formula": "PtAs2", "space_group": "Pa-3", "share_of_atoms": 0.167, "formation_energy_eV_per_atom": -0.592, "structure_is_from": "the Materials Project"}], "energy_above_that_mixture_meV_per_atom": 68}, "structure": {"cell": {"a": 11, "b": 4.389, "c": 8.221, "beta": 100.09}, "sites": [["Ca", "2a", 0, 0, 0], ["Ca", "4i", 0.3362, 0, 0.3353], ["Pt", "4i", 0.3947, 0, 0.7182], ["As", "4i", 0.0606, 0, 0.3848], ["As", "4i", 0.2693, 0, 0.9313]], "relaxed_in": "r²SCAN", "before_relaxation": {"source": "a calculated one from the Alexandria database", "space_group": "C2/m", "cell": {"a": 11.106, "b": 4.422, "c": 8.272, "beta": 100.29}, "sites": [["Ca", "2a", 0, 0, 0], ["Ca", "4i", 0.3365, 0, 0.3358], ["Pt", "4i", 0.396, 0, 0.7201], ["As", "4i", 0.063, 0, 0.3869], ["As", "4i", 0.2671, 0, 0.9298]]}}, "notes_on_the_results": {"notes": ["Through its 8 As, Ca1 shares faces with 6 Ca, edges with 6 Ca and 4 Pt, and corners with 8 Ca and 2 Pt. Through its 8 As, Ca2 shares faces with 6 Ca, edges with 6 Ca and 4 Pt, and corners with 8 Ca and 5 Pt. Through its 3 As, Pt shares edges with 6 Ca, and corners with 6 Ca and 2 Pt (Pt–As–Pt 129°).", "No lower state came from starting with parallel or opposed spins."]}, "run_times": {"relaxation_and_ground_state": ["The learned potential PET-MAD, first guess at the structure, which DFT may not use (9 atoms): 10 s on 4 vCPUs (Intel Xeon).", "Our DFT code, r²SCAN single point, 3 runs (9 atoms): from 13 s to 15 s (both of those: 192 k-points, light settings) on 4 vCPUs (AMD EPYC), summing to 43 s.", "Our DFT code, r²SCAN single point, 8 runs: from 9 s (9 atoms, 192 k-points, spin-polarised, light settings) to 21 s (18 atoms, 96 k-points, spin-polarised, light settings) on 16 vCPUs (AMD EPYC), summing to 1.9 min.", "Our DFT code, r²SCAN relaxation, 2 runs (9 atoms): 13 s (200 k-points, 6 steps) and 32 s (480 k-points, 8 steps) on 16 vCPUs (AMD EPYC).", "Our DFT code, r²SCAN single point with band energies (9 atoms, 240 k-points, bands at 347 k-points): 20 s on 16 vCPUs (AMD EPYC).", "Our DFT code, r²SCAN single point with density of states (9 atoms, 98 k-points, 784-point k-mesh for the density of states): 16 s on 16 vCPUs (AMD EPYC).", "Our DFT code, r²SCAN+SOC single point with density of states (9 atoms, 98 k-points, 784-point k-mesh for the density of states): 39 s on 16 vCPUs (AMD EPYC).", "Together these used 66 vCPU-minutes."]}}